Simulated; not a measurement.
{"formula": "MgAl2Se2S2", "space_group": "R-3m", "property": "phonon spectrum", "method": {"name": "harmonic phonons by finite displacements in r²SCAN+rVV10", "program": "The DFT code for the forces and phonopy 4.13 for the interpolation, with our own scripts for the force constants and sums", "known_error": "In our tests of r²SCAN on insulators without moments, the highest optical frequency at Γ, without any longitudinal shift, was typically 1.3% from the measured one (91 crystals) and the entropy at 298 K 1.2% (62), with nine in ten within about 6 and 4%, but one soft polar mode was 30% too low."}, "notes": ["The force constants are from frozen waves at 8 distinct wavevectors, on a superlattice that is at least 15 Å across.", "The LO–TO splitting is from Born charges and ε∞ found by perturbation theory with r²SCAN.", "The sums over the modes are given whether or not the crystal survives to each temperature, and leave out anharmonicity and thermal expansion.", "An instability between the calculated wavevectors could be missed, as could a weak one to a uniform strain.", "The Debye temperature is that of a Debye spectrum with the same mean frequency, and can lie far from the usual one, which rests on the sound waves.", "The dispersion's lines are in the reciprocal axes of the conventional cell, and run from Γ up to the wave that doubles the primitive cell. A point with * is interpolated, which is least sure for the lowest branches, and can make a real mode imaginary. At ζ = 0 the longitudinal modes have their shift for that direction.", "Wavevectors q are in the reciprocal axes of the conventional cell.", "The remaining notes are on the crystal's structure and ground state.", "The gap in r²SCAN+rVV10 is typically 20 to 30% too narrow, by our tests."], "structure": {"cell": {"a": 3.799, "c": 37.658}, "sites": [["Mg", "3a", 0, 0, 0], ["Al", "6c", 0, 0, 0.2403], ["Se", "6c", 0, 0, 0.1218], ["S", "6c", 0, 0, 0.2977]], "relaxed_in": "r²SCAN+rVV10", "starting_structure": "a calculated one, made by putting other elements into a structure from the Materials Project or the Crystallography Open Database and relaxing it with the learned potential PET-OMat"}, "values": {"has_imaginary_modes": false, "highest_frequency_cm-1": 584, "optical_frequencies_at_gamma_cm-1": [43, 43, 68, 68, 103, 170, 170, 206, 274, 274, 284, 298, 298, 299, 299, 346, 538, 584], "frequencies_at_zone_boundary_cm-1": {"q = (0, 0, 3/2)": [18, 18, 36, 38, 38, 69, 69, 95, 170, 170, 211, 274, 274, 284, 298, 298, 299, 299, 357, 580, 584], "q = (1/2, 0, 1/2)": [97, 100, 106, 113, 114, 122, 149, 159, 185, 231, 240, 260, 270, 280, 284, 288, 330, 366, 370, 505, 515], "q = (0, 1/2, 1)": [98, 99, 107, 114, 115, 121, 150, 159, 185, 231, 240, 260, 270, 280, 283, 289, 329, 362, 374, 504, 516]}, "dispersion_cm-1": {"(ζ, 0, 0)": {"ζ = 0": [0, 0, 0, 43, 43, 68, 70, 103, 170, 170, 206, 274, 278, 284, 298, 298, 299, 346, 386, 538, 584], "ζ = 3/8*": [90, 96, 99, 105, 110, 120, 147, 172, 184, 211, 243, 256, 264, 279, 285, 288, 328, 360, 378, 501, 524], "ζ = 3/4": [67, 72, 82, 89, 100, 119, 130, 160, 179, 181, 230, 252, 277, 281, 289, 290, 319, 361, 369, 511, 542], "ζ = 9/8*": [37, 40, 57, 68, 80, 82, 91, 114, 173, 179, 209, 263, 275, 294, 297, 301, 308, 337, 365, 542, 567], "ζ = 3/2": [98, 99, 107, 114, 115, 121, 150, 159, 185, 231, 240, 260, 270, 280, 283, 289, 329, 362, 374, 504, 516]}, "(ζ, ζ, 0)": {"ζ = 0": [0, 0, 0, 43, 43, 68, 70, 103, 170, 170, 206, 274, 278, 284, 298, 298, 299, 346, 386, 538, 584], "ζ = 1/6*": [73, 93, 96, 105, 115, 119, 130, 163, 174, 202, 227, 247, 266, 288, 294, 301, 317, 353, 370, 502, 535], "ζ = 1/4": [105, 105, 111, 135, 136, 139, 150, 168, 188, 230, 233, 243, 257, 289, 293, 306, 313, 350, 355, 499, 514], "ζ = 1/3*": [108, 119, 124, 124, 149, 153, 155, 190, 190, 235, 236, 236, 254, 289, 291, 308, 308, 345, 346, 504, 504], "ζ = 1/2": [98, 99, 107, 114, 115, 121, 150, 159, 185, 231, 240, 260, 270, 280, 283, 289, 329, 362, 374, 504, 516]}, "(0, 0, ζ)": {"ζ = 0": [0, 0, 0, 43, 43, 68, 68, 103, 170, 170, 210, 274, 274, 284, 298, 298, 299, 299, 357, 581, 584], "ζ = 3/8*": [6, 6, 13, 43, 43, 68, 68, 102, 170, 170, 210, 274, 274, 284, 298, 298, 299, 299, 357, 581, 584], "ζ = 3/4*": [12, 12, 24, 41, 41, 69, 69, 99, 170, 170, 210, 274, 274, 284, 298, 298, 299, 299, 357, 581, 584], "ζ = 9/8*": [16, 16, 32, 39, 39, 69, 69, 96, 170, 170, 211, 274, 274, 284, 298, 298, 299, 299, 357, 580, 584], "ζ = 3/2": [18, 18, 36, 38, 38, 69, 69, 95, 170, 170, 211, 274, 274, 284, 298, 298, 299, 299, 357, 580, 584]}}, "density_of_states": {"bin_width_cm-1": 40, "percent_of_modes": [1, 4, 18, 12, 10, 7, 10, 17, 7, 4, 0, 0, 6, 3, 1]}, "mean_frequency_cm-1": 238, "mean_frequency_by_element_cm-1": {"Mg": 234, "Al": 317, "Se": 152, "S": 247}, "debye_temperature_of_the_mean_frequency_K": 456, "widest_gap_cm-1": 112, "branch_groups": [{"branches": 19, "range_cm-1": [0, 386], "kinetic_energy_percent": {"Se": 32, "S": 27, "Al": 25, "Mg": 16}}, {"branches": 2, "range_cm-1": [498, 584], "kinetic_energy_percent": {"Al": 58, "S": 41}}], "zero_point_energy_meV_per_atom": 44.2, "vibrational_free_energy_meV_per_atom": {"50 K": 44, "100 K": 41, "200 K": 27, "298 K": 4, "600 K": -109, "1000 K": -316}, "vibrational_entropy_J_per_K_mol_atoms": {"50 K": 2.2, "100 K": 7.9, "200 K": 18.8, "298 K": 27.0, "600 K": 43.3, "1000 K": 55.8}, "isochoric_heat_capacity_J_per_K_mol_atoms": {"50 K": 4.8, "100 K": 11.9, "200 K": 19.2, "298 K": 21.9, "600 K": 24.1, "1000 K": 24.6}, "isochoric_specific_heat_at_298_K_J_per_g_K": 0.511, "mean_on_site_force_constant_N_per_m": {"Mg": 88, "Al": 187, "Se": 137, "S": 145}, "rms_displacement_along_one_axis_at_298_K_Å": {"Mg": 0.112, "Al": 0.098, "Se": 0.096, "S": 0.102}, "rms_displacement_along_one_axis_at_0_K_Å": {"Mg": 0.06, "Al": 0.052, "Se": 0.043, "S": 0.053}, "rms_displacement_by_axis_at_298_K_Å": {"Mg": {"c": 0.122, "perpendicular to c": 0.106}, "Al": {"c": 0.103, "perpendicular to c": 0.096}, "Se": {"c": 0.105, "perpendicular to c": 0.091}, "S": {"c": 0.1, "perpendicular to c": 0.103}}}, "ground_state": {"method": "r²SCAN+rVV10", "program": "dft", "energy_above_hull_meV_per_atom": 2, "magnetic_order": "none"}, "notes_on_the_results": {"notes": ["The optical frequencies at Γ are without the shift of the longitudinal modes, which takes none above the highest.", "The zone's boundary is listed only where a wave doubles the cell. The softest mode there has 49% of its kinetic energy on Se, 24% on S and 17% on Al, and moves the atoms mostly perpendicular to c."]}, "run_times": {"this_property": ["r²SCAN+rVV10 single point, 9 runs (7 atoms, 128 k-points): 10 to 20 s each on 4 vCPUs (AMD EPYC), summing to 2.7 min.", "r²SCAN+rVV10 single point, 46 runs: from 8 s (14 atoms, 64 k-points) to 24 s (28 atoms, 32 k-points) on 16 vCPUs (AMD EPYC), summing to 11 min.", "r²SCAN DFPT permittivity and Born charges with their ground state (7 atoms, 98 k-points, further k-points of its own for the field's response): 33 s on 4 vCPUs (AMD EPYC).", "phonopy, phonon spectrum and thermal properties from given force constants (7 atoms): 2 s on 4 vCPUs (AMD EPYC).", "phonopy, phonon density of states from given force constants (7 atoms): 2 s on 4 vCPUs (AMD EPYC).", "phonopy, phonon dispersion from given force constants (7 atoms): 2 s on 4 vCPUs (AMD EPYC).", "Together these used 3.2 vCPU-hours."]}}